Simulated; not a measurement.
{"formula": "SmNbO4", "space_group": "C2/c", "property": "relaxed structure and ground state", "method": {"name": "r²SCAN", "program": "our DFT code", "in_general": "The crystal is relaxed with density functional theory in our DFT code, a plane-wave PAW code, using r²SCAN, a meta-GGA functional, with spin. DFT starts from a learned potential's guess (PET-MAD or PET-OMat) where that lies near the starting structure, and from the starting structure too where the guess goes far. A few collinear magnetic orders are tried wherever a moment survives, and the relaxation keeps the starting symmetry unless such an order lowers it. All this is at 0 K, for perfectly ordered crystals, without zero-point energy, spin–orbit coupling, a Hubbard U or long-range dispersion forces.", "caveats": ["Holding 4f in the core leaves false steps in formation energy. Beyond La's own error against measurement, our sesquioxides in plain r²SCAN are bound too weakly by 0.4 eV for each Pr, 0.25 for Nd and 0.1 for Sm, and too strongly by up to 0.1 for Tb to Er and 0.2 for Tm.", "The steps are smaller in alloys. The energy above competing phases mostly cancels these steps. A frozen 4f shell overstates the lanthanides' contraction. In our r²SCAN tests against measured cells, insulators' volumes were typically 2% too large with Pr or Nd and 1 to 2% too small with Dy to Tm, against 0.5% too large with Y, La or Lu.", "Our PAW files hold the 4f electrons of Sm in the core, as those of a trivalent ion, so its 4f moments and levels are left out unless a method treats that shell by name."]}, "notes": ["Sm is calculated as trivalent, with its 4f electrons held in the core, so their moment and levels are left out. Its PAW file is pslibrary's, regenerated by Quantum ESPRESSO 7.5's atomic code with an added f projector that was set by agreement with VASP.", "Holding 4f in the core leaves false steps in formation energy. Beyond La's own error against measurement, our sesquioxides in plain r²SCAN are bound too weakly by 0.4 eV for each Pr, 0.25 for Nd and 0.1 for Sm, and too strongly by up to 0.1 for Tb to Er and 0.2 for Tm. Gd's and Lu's, with 4f in the valence, are 0.15 and 0.2 too weak on that scale. The steps are smaller in alloys. The energy above competing phases mostly cancels these steps. A frozen 4f shell overstates the lanthanides' contraction. In our r²SCAN tests against measured cells, insulators' volumes were typically 2% too large with Pr or Nd and 1 to 2% too small with Dy to Tm, against 0.5% too large with Y, La or Lu."], "structure": {"cell": {"a": 7.204, "b": 11.203, "c": 5.151, "beta": 131.66}, "sites": [["Sm", "4e", 0, 0.1285, 0.25], ["Nb", "4e", 0, 0.6075, 0.25], ["O", "8f", 0.1553, 0.2916, 0.6604], ["O", "8f", 0.2437, 0.4671, 0.1927]], "relaxed_in": "r²SCAN", "starting_structure": "a calculated one from the Materials Project", "before_relaxation": {"space_group": "C2/c", "cell": {"a": 7.21, "b": 11.226, "c": 5.167, "beta": 131.41}, "sites": [["Sm", "4e", 0, 0.1289, 0.25], ["Nb", "4e", 0, 0.606, 0.25], ["O", "8f", 0.1562, 0.2908, 0.6606], ["O", "8f", 0.2443, 0.4679, 0.1991]]}}, "values": {"volume_Å3_per_atom": 12.94, "density_g_per_cm3": 6.57, "band_gap_eV": 4.19, "least_direct_gap_eV": 4.3, "magnetic_order_without_4f_moments": "none"}, "notes_on_the_results": {"notes": ["Relaxed SmNbO₄: space group C2/c, 12 atoms in the primitive cell, 12.94 Å³ per atom, 6.57 g/cm³", "Neighbours: Sm has 8 O at 2.38 to 2.46 Å [SmO₈ triangular dodecahedron]. Nb has 6 O (2 at 1.85, 2 at 1.91 and 2 at 2.52 Å) [2 more O at 3.10 Å]. O1 has 1 Nb at 1.85 Å and 2 Sm at 2.38 and 2.43 Å. O2 has 2 Nb at 1.91 and 2.52 Å and 2 Sm at 2.40 and 2.46 Å. The shortest Nb–Nb distance is 3.53 Å, Sm–Nb 3.61 Å and Sm–Sm 3.83 Å.", "Formation energy: −3.437 eV per atom, from rhombohedral Sm (space group R-3m), bcc Nb (space group Im-3m) and O₂ molecules.", "Magnetism: no moments survive from a start with parallel spins. Sm's 4f moment is left out, since its 4f electrons are held in the core.", "Band gap (r²SCAN): 4.19 eV, indirect, from Γ to the zone-boundary point k = (0, 1, 0). The least direct gap is 4.30 eV, at the zone-boundary point k = (0, 1, 0). Here k is in the reciprocal axes of the conventional cell."]}, "run_times": {"this_calculation": ["The learned potential PET-OMat, first guess at the structure, which DFT may not use (12 atoms): 9 s on 4 vCPUs (AMD EPYC).", "Our DFT code, r²SCAN single point, 2 runs (12 atoms): 6 s (60 k-points, spin-polarised) and 9 s (245 k-points) on 4 vCPUs (AMD EPYC).", "Our DFT code, r²SCAN relaxation (12 atoms, 60 k-points, 7 steps): 9 s on 4 vCPUs (AMD EPYC).", "Our DFT code, r²SCAN single point with band energies (12 atoms, 60 k-points, bands at 111 k-points): 6 s on 16 vCPUs (AMD EPYC).", "Our DFT code, r²SCAN single point with band energies (12 atoms, 60 k-points, bands at 10 k-points): 5 s on 4 vCPUs (AMD EPYC).", "Together these used 4.1 vCPU-minutes."]}}